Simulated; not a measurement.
{"formula": "Ta14NbRh", "space_group": "Cmmm", "property": "Bader charges", "method": {"name": "r²SCAN, with Bader's analysis of the density", "program": "our DFT code", "known_error": "In our tests on over 100 crystals, our DFT code's and VASP's mean charges of an element differed by 0.01 e in the median, and by about 0.3 e at most, in perchlorates, where our DFT code's match a calculation with all the electrons."}, "notes": ["Sites are numbered by element in the order of the structure's list, and are given only where an element's atoms differ by 0.05 e or more.", "A Bader charge is not an oxidation state: in a salt it's usually smaller, and in an alloy it also counts how the atoms share the space.", "Our own script averages the atoms' charges, and gives any maximum of the density on a bond between two like atoms of a non-metal or metalloid to those atoms.", "Electrons between the atoms, as in an electride, count as an atom's unless the density has a maximum there.", "The values leave out spin–orbit coupling."], "values": {"mean_charges_e": {"Ta": 0.1, "Nb": 0.13, "Rh": -1.53}, "charges_of_unlike_sites_e": {"Ta1": 0.07, "Ta2": 0.04, "Ta3": 0.02, "Ta4": 0.3, "Ta5": 0.0, "Ta6": 0.16}, "mean_basin_volumes_Å3": {"Ta": 17.6, "Nb": 16.4, "Rh": 20.6}}, "structure": {"cell": {"a": 6.558, "b": 9.314, "c": 9.266}, "sites": [["Ta", "2a", 0, 0, 0], ["Ta", "2b", 0.5, 0, 0], ["Ta", "4e", 0.25, 0.25, 0], ["Ta", "4f", 0.25, 0.25, 0.5], ["Ta", "8n", 0, 0.2511, 0.2485], ["Ta", "8o", 0.2501, 0, 0.2556], ["Nb", "2c", 0.5, 0, 0.5], ["Rh", "2d", 0, 0, 0.5]], "relaxed_in": "r²SCAN", "starting_structure": "a calculated one from the Alexandria database"}, "ground_state": {"method": "r²SCAN", "program": "our DFT code", "energy_above_hull_meV_per_atom": 15, "magnetic_order": "none"}, "run_times": {"this_property": ["Our DFT code, r²SCAN single point with Bader charges (16 atoms, 800 k-points): 50 s on 16 vCPUs (AMD EPYC)."]}}